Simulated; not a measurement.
{"formula": "Sc2Co", "space_group": "I4/mcm", "property": "relaxed structure and ground state", "method": {"name": "LDA", "program": "dft", "in_general": "The crystal is relaxed with density functional theory in a plane-wave PAW code, using LDA, the local density approximation, with spin. DFT starts from a learned potential's guess (PET-MAD or PET-OMat) where that lies near the starting structure, and from the starting structure too where the guess goes far. A few collinear magnetic orders are tried wherever a moment survives, and the relaxation keeps the starting symmetry unless such an order lowers it. All this is at 0 K, for perfectly ordered crystals, without zero-point energy, spin–orbit coupling, a Hubbard U or long-range dispersion forces.", "caveats": ["Its PAW files were made for PBE, and in tests two programs' LDA formation energies typically differed by 0.01 eV per atom, and by 0.02 in oxides."]}, "values": {"volume_Å3_per_atom": 17.12, "density_g_per_cm3": 4.81, "formation_energy_eV_per_atom": -0.297, "band_gap_eV": 0.0, "magnetic_order": "none"}, "structure": {"cell": {"a": 6.119, "c": 5.488}, "sites": [["Sc", "8h", 0.1785, 0.6785, 0], ["Co", "4a", 0, 0, 0.25]], "relaxed_in": "LDA", "starting_structure": "a measured one from the Crystallography Open Database", "before_relaxation": {"space_group": "I4/mcm", "cell": {"a": 6.377, "c": 5.618}, "sites": [["Sc", "8h", 0.1744, 0.6744, 0], ["Co", "4a", 0, 0, 0.25]]}}, "measured": ["Measured at an unlisted temperature: a = 6.377 Å and c = 5.618 Å (Havinga et al., Journal of the Less-Common Metals 27, 169, 1972; COD 1524513). The relaxed volume is 10.1% smaller. In the measured cell, the relaxed fractional coordinates put every atom within 0.04 Å of its measured place."], "notes_on_the_results": {"notes": ["Relaxed Sc₂Co: space group I4/mcm, 6 atoms in the primitive cell, 17.12 Å³ per atom, 4.81 g/cm³", "Neighbours: Sc has 4 Co at 2.64 Å and 11 Sc at 3.01 to 3.51 Å. Co has 8 Sc at 2.64 Å and 2 Co at 2.74 Å.", "Formation energy: −0.297 eV per atom, from hcp Sc (space group P6_3/mmc) and ferromagnetic hcp Co (space group P6_3/mmc).", "Magnetism: no moments. No lower state came from starting with parallel or opposed spins.", "Band gap (LDA): none, so it is a metal. The density of states at the Fermi level, averaged over about 0.1 eV, is 1.26 per eV per atom."]}, "run_times": {"this_calculation": ["LDA single point, 16 runs: from 4 s (6 atoms, 7×7×7 k-mesh, light settings) to 34 s (12 atoms, 180 k-points, spin-polarised, light settings) on 4 vCPUs, summing to 3.7 min.", "LDA single point (12 atoms, 180 k-points, spin-polarised, light settings): 9 s on 16 vCPUs (AMD EPYC).", "LDA relaxation (6 atoms, 7×7×7 k-mesh, 5 steps): 9 s on 4 vCPUs (AMD EPYC).", "LDA single point with band energies (6 atoms, 8×8×8 k-mesh, bands at 197 k-points): 16 s on 4 vCPUs (Intel Xeon).", "Together these used 19 vCPU-minutes."]}}